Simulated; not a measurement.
{"formula": "Ba3SrN2F2", "space_group": "Cm", "property": "Seebeck coefficient against doping and temperature", "of": {"carriers": "electrons"}, "method": {"name": "Boltzmann equation at a constant relaxation time, on HSE06's bands with spin–orbit coupling, as our own script fitted them to its levels and r²SCAN's", "program": "The DFT code and BoltzTraP2 26.3.1", "known_error": "In our only tests with gaps over 1 eV in r²SCAN, on three oxides and TiCoSb, whose gaps reach 2.2 eV, it fell short of all 14 measured coefficients, typically by a third."}, "notes": ["BoltzTraP2 interpolated the bands from 243 k-points that symmetry leaves distinct, and misses further points near the edges by about 1 meV.", "Each mass is that of one parabolic band with as many electrons and the same conductivity or Seebeck coefficient.", "The values without an axis are for grains of all orientations side by side. In so low a symmetry the axes are the conductivity's principal ones, which are found anew at each doping and temperature.", "While one sign of carrier conducts, the coefficient depends on how the relaxation time changes with energy, and not on its length. The second set of values has scattering in proportion to the density of states, which in doped crystals missed measurements by more, nearly always falling short, and sometimes had the wrong sign.", "The highest power factor is sought among the dopings of 10¹⁷ to 10²¹ per cm³ that give the coefficient the carriers' own sign, and leave the Fermi level within 0.5 eV of the gap.", "Doping only moves the Fermi level in the static crystal's bands, which is crude at 10²¹ per cm³. Phonon drag and polarons are left out, and whether the crystal can be so doped or so heated isn't calculated.", "The remaining notes are on the crystal's structure and ground state.", "The gap in r²SCAN is typically 20 to 30% too narrow, by our tests."], "structure": {"cell": {"a": 13.252, "b": 3.918, "c": 6.832, "beta": 99.78}, "sites": [["Ba", "2a", 0, 0, 0], ["Ba", "2a", 0.2276, 0, 0.7363], ["Ba", "2a", 0.4973, 0, 0.4917], ["Sr", "2a", 0.7211, 0, 0.2358], ["N", "2a", 0.1115, 0, 0.3585], ["N", "2a", 0.6103, 0, 0.8665], ["F", "2a", 0.3428, 0, 0.1334], ["F", "2a", 0.8486, 0, 0.5698]], "relaxed_in": "r²SCAN", "starting_structure": "a calculated one, made by putting other elements into a structure from the Materials Project or the Crystallography Open Database and relaxing it with the learned potential PET-OMat"}, "values": {"net_doping_per_cm3": [1e+18, 1e+19, 1e+20, 1e+21], "seebeck_coefficient_microvolt_per_K": {"300 K": [-523, -328, -153, -38], "600 K": [-620, -422, -231, -74], "900 K": [-672, -474, -279, -106]}, "seebeck_coefficient_with_scattering_by_density_of_states_microvolt_per_K": {"300 K": [-432, -244, -106, -24], "600 K": [-555, -359, -179, -50], "900 K": [-616, -419, -228, -73]}, "seebeck_coefficient_by_axis_microvolt_per_K": {"best conducting": {"300 K": [-514, -320, -149, -43], "600 K": [-618, -421, -231, -81], "900 K": [-675, -477, -283, -113]}, "second": {"300 K": [-515, -321, -149, -43], "600 K": [-614, -416, -226, -81], "900 K": [-673, -475, -282, -111]}, "third": {"300 K": [-545, -348, -162, -27], "600 K": [-629, -431, -236, -58], "900 K": [-667, -468, -270, -90]}}, "conductivity_over_relaxation_time_1e18_per_ohm_m_s": {"300 K": [0.046, 0.46, 4.6, 41], "600 K": [0.045, 0.45, 4.4, 40], "900 K": [0.043, 0.43, 4.3, 39]}, "conductivity_over_relaxation_time_by_axis_1e18_per_ohm_m_s": {"best conducting": {"300 K": [0.052, 0.52, 4.9, 45], "600 K": [0.048, 0.48, 4.8, 45], "900 K": [0.047, 0.47, 4.6, 44]}, "second": {"300 K": [0.049, 0.49, 4.7, 42], "600 K": [0.045, 0.45, 4.4, 42], "900 K": [0.043, 0.43, 4.2, 41]}, "third": {"300 K": [0.037, 0.38, 4.1, 36], "600 K": [0.04, 0.41, 4.1, 34], "900 K": [0.039, 0.39, 3.9, 32]}}, "fermi_level_above_the_conduction_band_bottom_eV": {"300 K": [-0.08, -0.02, 0.06, 0.27], "600 K": [-0.23, -0.11, 0.02, 0.26], "900 K": [-0.4, -0.22, -0.03, 0.25]}, "conductivity_mass_in_electron_masses": {"300 K": [0.61, 0.61, 0.62, 0.69], "600 K": [0.63, 0.63, 0.64, 0.7], "900 K": [0.66, 0.66, 0.66, 0.72]}, "seebeck_mass_in_electron_masses": {"300 K": [1.3, 1.3, 1.4, 1.3], "600 K": [1.3, 1.3, 1.3, 1.3], "900 K": [1.3, 1.3, 1.3, 1.3]}, "highest_power_factor_over_relaxation_time_1e10_W_per_m_K2_s": {"300 K": 11, "600 K": 29, "900 K": 48}, "doping_at_that_power_factor_per_cm3": {"300 K": 2e+20, "600 K": 3e+20, "900 K": 5e+20}, "seebeck_coefficient_at_that_power_factor_microvolt_per_K": {"300 K": -126, "600 K": -144, "900 K": -152}, "gap_of_these_bands_eV": 2.14}, "ground_state": {"method": "r²SCAN", "program": "dft", "energy_above_hull_meV_per_atom": 3, "magnetic_order": "none"}, "notes_on_the_results": {"notes": ["The bands are r²SCAN's, corrected by a fit to HSE06's own levels at 58 k-points. Near the edges the fit misses a point that is left out of it by about 2 meV, on average.", "The bands have a gap of 2.14 eV, against a gap of 1.45 eV in r²SCAN with spin–orbit coupling.", "Within 0.3 eV of their bottom, the conduction bands have minima at the zone-boundary point k = (1, 0, 0) (one valley) and at the zone-boundary point k = (0.5, 0.5, −0.5) (2 valleys, 0.03 eV higher). Here k is in the reciprocal axes of the conventional cell. Valleys with a barrier of under 15 meV between them count as one."]}, "run_times": {"this_property": ["r²SCAN+SOC single point with band energies, 5 runs (8 atoms, 60 k-points): from 7 s (bands at 13 k-points) to 25 s (bands at 148 k-points) on 16 vCPUs, summing to 76 s.", "Gaussian-process model of a hybrid's correction to the bands, 3 runs: 2 to 3 s each on 4 vCPUs (AMD EPYC), summing to 8 s.", "HSE06+SOC single point with band energies, 2 runs (8 atoms, 36 k-points, light settings): 88 s (bands at 20 k-points) and 2.5 min (bands at 25 k-points) on 16 vCPUs.", "BoltzTraP2, band interpolation and Boltzmann transport (8 atoms, 16 bands, 243 irreducible k-points): 7 s on 4 vCPUs (AMD EPYC).", "BoltzTraP2, band interpolation and search for valleys (8 atoms, 16 bands, 243 irreducible k-points): 5 s on 4 vCPUs (AMD EPYC).", "Together these used 86 vCPU-minutes."]}}